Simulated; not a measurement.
{"formula": "Ba3Ho2Cu2PtO10", "space_group": "C2/m", "property": "electronic permittivity and Born charges", "method": {"name": "HSE06 perturbation theory, with the ions held, on the structure from r²SCAN, in its magnetic order", "program": "our DFT code", "known_error": "In our tests of HSE06 on 15 magnetic insulators, beside four in which it gave no value or didn't finish, the electronic permittivity was typically 6% from the measured one, and no crystal's mean error was much over 10%, except in two compounds of Eu, whose values were 20 and 51% too high, but no tested crystal had 4f in the core."}, "notes": ["The indices and the reflectance, at normal incidence, hold well below the gap and above the vibrations, and the polarisability is by Clausius and Mossotti's relation. A single permittivity is a mean over directions, and the single index and the reflectance follow from the mean electronic permittivity. The principal indices are listed lowest first, and the birefringence is their spread.", "Tensors have x along a and y in the plane of a and b, and a Born tensor is that of the atom at its site's listed position, with a row for each direction of the field. An element's sites are numbered in the structure's order.", "The structure's stability wasn't tested in HSE06.", "The values leave out spin–orbit coupling.", "The remaining notes are on the crystal's structure and ground state.", "Ho is calculated as trivalent, with its 4f electrons held in the core, so their moment and levels are left out. Its PAW file is pslibrary's, regenerated with an added f projector that was set by agreement with VASP.", "The ground state's values with spin–orbit coupling are our DFT code's without it, plus the changes that VASP finds in r²SCAN, since our DFT code can't add it with our PAW files that hold 4f electrons in the core.", "r²SCAN can choose the wrong magnetic order, or give one to a crystal that really has none."], "caution": "Some of these results are doubtful; see the notes after them.", "values": {"electronic_permittivity": 4.35, "refractive_index": 2.09, "principal_refractive_indices": [2.028, 2.039, 2.186], "birefringence": 0.158, "reflectance_below_the_gap": 0.124, "electronic_polarisability_Å3_per_formula_unit": 32.3, "electronic_permittivity_tensor": [[4.59, 0, -0.29], [0, 4.11, 0], [-0.29, 0, 4.35]], "born_charges_e": [{"site": "Ba1", "mean": 3.01, "tensor": [[2.55, 0, 0.13], [0, 3.35, 0], [0, 0, 3.12]]}, {"site": "Ba2", "mean": 2.89, "tensor": [[3.26, 0, -0.04], [0, 3.11, 0], [0.1, 0, 2.28]]}, {"site": "Ho", "mean": 3.72, "tensor": [[3.77, 0, 0.11], [0, 3.4, 0], [0.04, 0, 4.0]]}, {"site": "Cu", "mean": 1.75, "tensor": [[2.27, 0, -0.76], [0, 1.58, 0], [-0.96, 0, 1.39]]}, {"site": "Pt", "mean": 2.38, "tensor": [[2.47, 0, -0.33], [0, 1.61, 0], [-0.11, 0, 3.06]]}, {"site": "O1", "mean": -2.24, "tensor": [[-3.24, 0, -0.04], [0, -1.48, 0], [-0.09, 0, -2.0]]}, {"site": "O2", "mean": -2.07, "tensor": [[-1.8, 0.01, 0.26], [-0.02, -2.08, 0.5], [0.27, 0.59, -2.34]]}, {"site": "O3", "mean": -2.33, "tensor": [[-2.49, 0.63, 0.16], [0.62, -2.47, 0.09], [0.21, 0.02, -2.04]]}]}, "structure": {"cell": {"a": 12.441, "b": 5.807, "c": 7.375, "beta": 105.6}, "sites": [["Ba", "2a", 0, 0, 0], ["Ba", "4i", 0.1525, 0, 0.538], ["Ho", "4i", 0.311, 0, 0.1259], ["Cu", "4i", 0.4101, 0, 0.7995], ["Pt", "2d", 0, 0.5, 0.5], ["O", "4i", 0.333, 0, 0.4508], ["O", "8j", 0.0179, 0.2806, 0.7198], ["O", "8j", 0.1836, 0.2712, 0.1269]], "relaxed_in": "r²SCAN", "starting_structure": "a calculated one from the Materials Project"}, "ground_state": {"method": "r²SCAN", "program": "our DFT code", "energy_above_hull_meV_per_atom": 0, "magnetic_order_without_4f_moments": "antiferromagnetic"}, "notes_on_the_results": {"notes": ["Where the gap without exact exchange is narrow or closed, as it is here, HSE06's electronic permittivity can be far off.", "The remaining notes are on the crystal's structure and ground state.", "Without a U, the gap in r²SCAN of a compound with moments on an open d shell can be several times too narrow."]}, "run_times": {"this_property": ["Our DFT code, HSE06 single point (18 atoms, 3×3×3 k-mesh, spin-polarised): 3.6 min on 16 vCPUs (AMD EPYC).", "Our DFT code, HSE06 DFPT permittivity and Born charges with their ground state (18 atoms, 3×3×3 k-mesh, spin-polarised): 14 min on 32 vCPUs (AMD EPYC).", "Together these used 8.2 vCPU-hours."]}}